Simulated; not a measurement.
{"formula": "Ba5RhBr5", "space_group": "C2/m", "property": "magnetic ground state among collinear orders", "method": {"name": "r²SCAN+rVV10", "program": "dft", "known_error": "On insulators without a U in our tests, it told rightly whether a magnet has a net moment or is an antiferromagnet in 124 of 135, missed measured ordered moments by 0.4 μB on average, and gave an order to 9 of 22 that really have none. Its competing phases and elements may have used any of our builds. Put on one zero, their energies agreed within 0.13 meV per atom in nine of ten, but about one magnetic run in fifty ended in another state."}, "notes": ["The moments are spins alone, and a site's is that within a sphere whose radius is about 0.4 of its atom's shortest bond.", "A label such as Ba2 counts that element's sites, in the structure's order."], "caution": "Some of these results are doubtful; see the notes after them.", "values": {"magnetic_order": "antiferromagnetic", "kind_of_order_is_decided_in_this_method": true, "net_moment_μB_per_formula_unit": 0.0, "site_moments_μB": {"Ba2": [0.07, -0.07], "Ba3": [0.06, -0.06], "Rh": [0.21, -0.21]}, "list_of_orders": [{"order": "the ground state's order (spins opposed in all of the Rh–Rh pairs at 6.60 Å, half at 8.20 Å and all at 9.29 Å)", "energy_meV_per_magnetic_atom": -41}, {"order": "spins opposed in all of the Rh–Rh pairs at 6.60 Å, half at 8.20 Å and none at 9.29 Å", "energy_meV_per_magnetic_atom": -41}, {"order": "spins opposed in none of the Rh–Rh pairs at 6.60 Å, all at 8.20 Å and none at 9.29 Å", "energy_meV_per_magnetic_atom": -6.8}, {"order": "spins opposed in none of the Rh–Rh pairs at 6.60 Å, none at 8.20 Å and all at 9.29 Å", "energy_meV_per_magnetic_atom": -3.3}, {"order": "parallel spins (0.1 μB on Rh)", "energy_meV_per_magnetic_atom": 0}]}, "structure": {"cell": {"a": 15.11, "b": 6.576, "c": 9.315, "beta": 107.12}, "sites": [["Ba", "2a", 0, 0, 0], ["Ba", "4i", 0.3467, 0, 0.6862], ["Ba", "4i", 0.3639, 0, 0.1519], ["Rh", "2b", 0, 0.5, 0], ["Br", "2d", 0, 0.5, 0.5], ["Br", "4i", 0.1777, 0, 0.8461], ["Br", "4i", 0.1928, 0, 0.333]], "relaxed_in": "r²SCAN+rVV10", "starting_structure": "a calculated one from the Alexandria database"}, "ground_state": {"method": "r²SCAN+rVV10", "program": "dft", "energy_above_hull_meV_per_atom": 44}, "notes_on_the_results": {"notes": ["By their coarse meshes of k-points, the list's energies can be several meV off.", "Spins are opposed in all of the Rh–Rh pairs at 6.58 Å and in half at 8.24 Å. The spins form alternating (1 1 −1) layers, 5.3 Å apart.", "This is the lowest state found from seven collinear starts. The list's distances and energies, per Rh, are from rougher runs with fewer k-points, on the structure relaxed from parallel spins. With the two compared states relaxed and with the full k-points, this state lies 51 meV per Rh below parallel spins. The list leaves out further states, from −0.1 up.", "In its magnetic order, a distortion strains the crystal by up to 0.2% and shifts atoms by up to 0.01 Å, which is averaged out in the structure that is given.", "In r²SCAN+rVV10, a gap as narrow as this crystal's is often half the real one, or less."]}}